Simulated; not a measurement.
{"formula": "Co2MnIn", "space_group": "P4/mmm", "property": "relaxed structure and formation energy", "method": {"name": "r²SCAN", "program": "dft", "known_error": "On magnetic metals in our tests, it missed measured formation enthalpies by 0.08 eV per atom and volumes by 2% on average. Its competing phases and elements may have used any of our builds. Put on one zero, their energies agreed within 0.13 meV per atom in nine of ten, but about one magnetic run in fifty ended in another state."}, "notes": ["A learned potential took the relaxation's first steps, and DFT finished it. No distortion of lower symmetry was looked for, except any that an order of spins or orbitals brings, so the crystal may be unstable against one.", "The hull is built from a list of measured and predicted phases of these elements, in the same method. Most of those were relaxed by a learned potential and then loosely by DFT, which in a few left the potential's cell as it was.", "In our tests the cohesive energies of 22 transition metals missed by 0.4 eV per atom on average, and a compound carries its elements' errors in proportion.", "The states at the Fermi level are averaged over about 0.1 eV.", "r²SCAN puts the magnetic metals Cr, Fe and Co too low in energy beside many of their compounds, so one that has been made can seem unstable, most of all where that element is among its competing phases. In our tests, the formation energies of CoSb, Co₂P, Zr₂Co, HfCo₂, FeGe, FeSi and Cr₃Si lay about 0.1 to 0.2 eV per atom above measured ones, but those of Pt's alloys with Cr or Fe (CrPt₃, FePt, FePt₃ and Fe₃Pt) lay about as far below.", "r²SCAN can give a metal moments that are too large, or that the real one lacks, and can choose the wrong order."], "values": {"formation_energy_eV_per_atom": 0.033, "energy_above_hull_meV_per_atom": 146, "cohesive_energy_eV_per_atom": 3.74, "band_gap_eV": 0.0, "states_at_fermi_level_per_eV_per_atom": 0.57, "unenhanced_sommerfeld_coefficient_mJ_per_K2_per_mol_of_atoms": 1.35, "density_g_per_cm3": 8.85, "volume_Å3_per_atom": 13.49, "magnetic_order": "antiferromagnetic", "kind_of_order_is_decided_in_this_method": true, "net_moment_μB_per_formula_unit": 0.0, "dimensions_of_bonding": 3, "is_polar": false, "nearest_neighbours_Å": {"Co–Mn": 2.53, "Co–In": 2.67}, "neighbours": {"Co": "4 Mn at 2.53 Å, 4 In at 2.67 Å and 5 Co (1 at 2.71 and 4 at 3.02 Å)", "Mn": "8 Co at 2.53 Å, 2 In at 2.96 Å and 4 Mn at 3.02 Å", "In": "8 Co at 2.67 Å, 2 Mn at 2.96 Å and 4 In at 3.02 Å"}, "lowest_mixture_of_other_formulas": [{"formula": "MnCo2", "space_group": "Cmmm", "share_of_atoms": 0.75, "formation_energy_eV_per_atom": -0.151, "structure_is_from": "our own calculations"}, {"formula": "In", "share_of_atoms": 0.25}], "energy_above_that_mixture_meV_per_atom": 146}, "structure": {"cell": {"a": 3.019, "c": 5.917}, "sites": [["Co", "2g", 0, 0, 0.2292], ["Mn", "1c", 0.5, 0.5, 0], ["In", "1d", 0.5, 0.5, 0.5]], "relaxed_in": "r²SCAN", "before_relaxation": {"source": "a calculated one from the Alexandria database", "space_group": "P4/mmm", "cell": {"a": 2.971, "c": 6.049}, "sites": [["Co", "2g", 0, 0, 0.2165], ["Mn", "1c", 0.5, 0.5, 0], ["In", "1d", 0.5, 0.5, 0.5]]}}, "notes_on_the_results": {"notes": ["The formation energy is relative to ferromagnetic fcc Co (lower in r²SCAN than its usual form), antiferromagnetic δ-Mn (lower in r²SCAN than its usual form) and tetragonal In.", "Another structure of this formula, one built by analogy with a form of Co₂MnAl, in space group Fm-3m, lies 5 meV per atom below the crystal, which counts as a tie, and its volume is about 2% larger."]}, "run_times": {"relaxation_and_ground_state": ["The learned potential PET-OMat, first guess at the structure, which DFT may not use (4 atoms): 9 s on 4 vCPUs (AMD EPYC).", "r²SCAN single point, 13 runs (spin-polarised): from 5 s (4 atoms, 192 k-points) to 13 s (8 atoms, 400 k-points, light settings) on 4 vCPUs (AMD EPYC), summing to 1.7 min.", "r²SCAN single point, 3 runs (8 atoms, spin-polarised): from 8 s (400 k-points, light settings) to 19 s (1,936 k-points) on 16 vCPUs (Intel Xeon), summing to 36 s.", "r²SCAN relaxation (4 atoms, 726 k-points, spin-polarised, 7 steps): 14 s on 4 vCPUs (AMD EPYC).", "r²SCAN relaxation, 4 runs (spin-polarised): from 9 s (8 atoms, 324 k-points, 6 steps) to 31 s (4 atoms, 3,872 k-points, 6 steps) on 16 vCPUs (Intel Xeon), summing to 75 s.", "r²SCAN single point with band energies (8 atoms, 1,936 k-points, bands at 196 k-points, spin-polarised): 14 s on 16 vCPUs (AMD EPYC).", "Together these used 42 vCPU-minutes."]}}